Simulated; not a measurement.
{"property": "formation energy and charge levels of a defect in a 2D semiconductor or insulator", "host": "monolayer h-BN (honeycomb)", "formula": "BN", "defect": "the atoms of CH on a site of N", "symbol": "CH_N", "series": ["Groups on a site of N, in monolayer h-BN, with what is put in changing", "Monolayers with CH on the site of an anion, with the host changing"], "method": "Plane-wave PAW DFT in our DFT code, on a free-standing monolayer that repeats only in its plane, with no symmetry and no vibrations. r²SCAN+rVV10 made 69 rough relaxations in a cell of 50 sites at one k-point, from different sites, remade bonds, random moves and net spins, and from the lowest neutral shapes among 120 relaxations in the learned potential PET-MAD and in another. r²SCAN+rVV10 relaxed the lowest few at each charge in the main cell of 162 sites at Γ, and HSE06, which has no dispersion here, relaxed the lowest few of those, and each charge's shape at the next. r²SCAN+rVV10 also tried HSE06's lowest. rev-vdW-DF2 relaxed only r²SCAN+rVV10's lowest, or failing that HSE06's. Each of these three functionals has its own lattice, which is held. Forces were brought under 0.025 eV/Å. The charges from −2 to +2 were tried. The screened hybrid is a single point on HSE06's structure. It is r²SCAN with a share of exact exchange that follows the sheet's calculated screening, from 18% at short range to 100% at long range. Spin–orbit coupling is only in the values that name it, which are single points with any moment along the normal. Each listed charge's lowest state in the main cell was tested by our DFT code's search for lower electronic states. A charged cell is corrected to a lone defect by our own form of the dielectric-slab correction (after Komsa and others, Phys. Rev. X 4, 031044), with r²SCAN+rVV10's static polarisabilities and the far atoms' potentials.", "lab_check_and_known_error": "This kind missed its lab check for levels, sites and ionisation energies, and passed it for the type of doping. The levels were measured by tunnelling in Mo and W dichalcogenides on substrates, while these sheets are free, and are themselves uncertain by 0.1 to 0.35 eV. With spin–orbit shifts added, HSE06's one-electron levels missed 21 measured depths by 0.30 eV on average (14% of the gap, against a mark of 10%), mostly by being shallower, and ordered 87% of clearly different pairs rightly. Its charge transition levels missed 12 by 0.29 eV (15%), the screened hybrid's by 0.27 (14%), and both ordered only 55% rightly. HSE06 had the measured type of doping in 24 of 26 cases, and the site, shape or spin in 10 of 14, some of them measured on thicker crystals, and two hosts' ionisation energies missed by 3% on average. Before doubtful measurements were set aside those were 25 of 29, 10 of 15 and, for three hosts, 6%. No formation energy was checked against a measurement. In r²SCAN+rVV10, and mostly in Mo and W dichalcogenides, a cell about twice as large moved formation energies and levels by 0.02 eV on average (under 1% of the mean energy or gap), though a shallow carrier's can move by 0.2. In that functional VASP repeated 49 formation energies to 0.02 eV on average (0.7% of their mean size), and 99 levels to under 0.01 eV (0.3% of the gap). In 59 cases from across this kind, a search with three times the starts found an HSE06 state that was over 0.1 eV lower (4% of a typical gap) at 10 of 195 charges, by up to 0.85 eV, though at none in a Mo or W dichalcogenide.", "definitions": "A defect counts as named while its guests stay near their sites and no other atom leaves its own by most of a bond. Other defects of the same atoms, such as swaps, weren't searched in full. Charge transition levels are thermodynamic, between the lowest shapes and spins found at each charge, and include the weakly screened energy of charging a sheet in vacuum. Of the band gaps, only the screened hybrid's and G₀W₀'s have that energy too, so a level just beyond another method's edge (a negative depth) can be inside a free sheet's gap. The screened hybrid's depths can be a few tenths of an eV too large, as its gap is mostly wider than G₀W₀'s and lacks spin–orbit coupling. A substrate or a dielectric would narrow the gap, and make donors and acceptors shallower. A carrier spreads over the cell if its mean weight on the outer half of the atoms is over 60% of that on all. A charge that is only such a carrier isn't counted, and a method that doesn't hold a charge has no value for its levels. A defect that is positive at mid-gap acts as a donor, and one that is negative as an acceptor, while a neutral one may still be a deep trap. There two charges are given where a level lies within 0.1 eV, and a neutral defect's spread carrier counts as given up. The screening length is 2π times the in-plane polarisability. One-electron levels are Kohn–Sham eigenvalues above that method's valence band, aligned by the far atoms with no charge correction. They're among the ten bands on either side of the last filled one, less those that spread over the cell. Without spin or spin–orbit coupling each holds two electrons. HSE06's solid reservoirs have r²SCAN+rVV10's cells, which are scaled to its own minimum unless they hold layers, chains or molecules. In a limit that is rich in one of the host's elements, the monolayer sets the other's, and no further compound is considered. A method in which the monolayer is unstable against its elements has no such limits. Heights count from the bent sheet, and nearest atoms are in Å from the defect's middle, with z along the normal. Moments are Hirshfeld's. A small v is a vacancy.", "notes": ["The bottom of this sheet's conduction band is a weakly bound state near the vacuum level, so depths from it are less sure.", "At the charge +2, r²SCAN+rVV10 didn't hold a further hole at the defect.", "At the charge +1, r²SCAN+rVV10 didn't hold a further hole at the defect.", "At the charge -1, HSE06 didn't hold a further electron at the defect.", "At the charge -2, r²SCAN+rVV10 didn't hold a further electron at the defect."], "host_values": {"lattice_constants_Å": {"HSE06": [2.495], "r²SCAN+rVV10": [2.499], "rev-vdW-DF2": [2.509]}, "bonds_in_HSE06_Å": {"B–N": [1.44]}, "band_gap_eV": {"HSE06": 5.67, "screened hybrid": 7.72, "r²SCAN+rVV10": 5.21, "rev-vdW-DF2": 4.36, "r²SCAN+rVV10 with spin–orbit coupling": 5.21, "G₀W₀ from r²SCAN, on HSE06's structure": 7.34}, "valence_band_from_the_vacuum_eV": {"HSE06": -6.57, "screened hybrid": -7.85, "r²SCAN+rVV10": -6.04, "rev-vdW-DF2": -5.97, "r²SCAN+rVV10 with spin–orbit coupling": -6.04}, "static_screening_length_in_r²SCAN+rVV10_Å": 8.6, "formation_energy_eV_per_formula_unit": {"HSE06": -2.67, "r²SCAN+rVV10": -2.69, "rev-vdW-DF2": -2.55}}, "formation_energy_when_neutral_eV": {"from graphite, H₂ gas and N₂ gas": {"HSE06": 2.65, "r²SCAN+rVV10": 2.82, "rev-vdW-DF2": 2.75}, "on the two limits": "They are lower bounds, since a guest's own compounds with the host's elements may form first, which can raise them by several eV.", "B-rich, with C from graphite and H from H₂ gas": {"HSE06": -0.02, "r²SCAN+rVV10": 0.13, "rev-vdW-DF2": 0.2}, "N-rich, with C from graphite and H from H₂ gas": {"HSE06": 2.65, "r²SCAN+rVV10": 2.82, "rev-vdW-DF2": 2.75}}, "charge_with_the_Fermi_level_at_mid_gap": {"HSE06": "0", "screened hybrid": "0", "r²SCAN+rVV10": "0", "rev-vdW-DF2": "0"}, "charges_stable_within_the_gap": {"HSE06": [0], "screened hybrid": [0]}, "charge_transition_levels": [], "agreement_of_the_methods": "HSE06, r²SCAN+rVV10 and rev-vdW-DF2 agree on the sign of the formation energy from the elements, and span 0.17 eV, or 6% of the largest. HSE06, screened hybrid, r²SCAN+rVV10 and rev-vdW-DF2 agree on its charge at mid-gap.", "states": [{"charge": 0, "method": "HSE06", "net_spin_μB": 0, "structure": "One C lies 0.49 Å along the normal from a site of N, with 1 H at 1.11 Å and 3 B at 1.54 Å. One H lies 1.59 Å along the normal from a site of N, with 1 C at 1.11 Å. The sheet bends by 0.5 Å across the cell.", "Bader_charges_e": ["C -2.06", "H +0.04"], "one_electron_levels_in_the_gap_eV": {"HSE06": [], "r²SCAN+rVV10 with spin–orbit coupling": ["5.02 (×2): empty"]}, "nearest_atoms": ["C 0.00 0.00 0.92", "H 0.00 0.00 2.03", "B 0.00 -1.50 0.55", "B -1.30 0.75 0.55", "B 1.30 0.75 0.55", "N 1.25 -2.18 0.39", "N -2.52 0.01 0.39", "N -1.25 -2.18 0.38", "N -1.27 2.18 0.39", "N 2.52 0.01 0.39", "N 1.27 2.18 0.39", "B 2.50 -1.44 0.35", "B 0.00 2.88 0.35", "B -2.50 -1.44 0.35"]}], "lowest_neutral_shapes_of_the_search": [{"method": "r²SCAN+rVV10, roughly, in the small cell", "above_the_lowest_eV": 0.0, "net_spin_μB": 0, "structure": "One C lies 0.48 Å along the normal from a site of N, with 1 H at 1.11 Å and 3 B at 1.54 Å. One H lies 1.59 Å along the normal from a site of N, with 1 C at 1.11 Å. The sheet bends by 0.2 Å across the cell."}, {"method": "r²SCAN+rVV10, roughly, in the small cell", "above_the_lowest_eV": 2.04, "net_spin_μB": 0, "structure": "One C lies on a site of N, with 3 B at 1.43 and 1.46 (×2) Å. One H lies 1.33 Å from the sheet's middle plane, in line with a site of N along the normal, with 1 N at 1.03 Å. The sheet bends by 0.3 Å across the cell."}], "run_times": ["r²SCAN+rVV10 single point in our DFT code (50 atoms): 9 s on 4 vCPUs (AMD EPYC).", "r²SCAN+rVV10 rough relaxations of the search, up to eight in turn, in our DFT code, 15 runs (51 atoms): 33 to 3,992 s each on 4 vCPUs (AMD EPYC, Intel Xeon).", "relaxations with a learned potential, and not DFT (51 atoms): 15 s on one shared H100.", "relaxations with the learned potential PET-MAD, and not DFT (51 atoms): 105 s on 16 vCPUs (Intel Xeon).", "r²SCAN+rVV10 single point in our DFT code, 3 runs (162 to 163 atoms): 28 to 56 s each on 16 vCPUs (AMD EPYC).", "r²SCAN+rVV10 relaxation in our DFT code, 7 runs (163 atoms): 77 to 2,469 s each on 16 vCPUs (AMD EPYC, Intel Xeon).", "HSE06 single point in our DFT code (162 atoms): 16 s on one H200.", "HSE06 relaxation in our DFT code, 2 runs (163 atoms): 18 to 135 s each on one H200.", "HSE06 search for a lower electronic state in our DFT code (163 atoms): 34 s on one H200.", "r²SCAN+rVV10 search for a lower electronic state in our DFT code (163 atoms): 137 s on 16 vCPUs (AMD EPYC).", "screened hybrid single point in our DFT code (162 atoms): 33 s on one H200.", "screened hybrid single point with a search for a lower electronic state in our DFT code (163 atoms): 43 s on one H200.", "rev-vdW-DF2 single point in our DFT code (162 atoms): 27 s on 16 vCPUs (AMD EPYC).", "rev-vdW-DF2 relaxation with a search for a lower electronic state in our DFT code (163 atoms): 90 s on 16 vCPUs (AMD EPYC).", "r²SCAN+rVV10 spin–orbit single point in our DFT code (162 atoms): 14 s on one H200.", "r²SCAN+rVV10 spin–orbit single point with a search for a lower electronic state in our DFT code (163 atoms): 13 s on one H200."]}